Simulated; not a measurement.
{"formula": "Y2Pt3CuSn4", "space_group": "P-4m2", "property": "optical response and colour of a metal", "method": {"name": "r²SCAN", "program": "dft", "known_error": "In our tests on 21 metals, its reflectance near 633 nm missed the measured one by 4 percentage points in the median, but by 19 to 28 in copper, TiN and AuAl₂, and in an earlier test by 38 in VN."}, "notes": ["The spectrum is that of independent particles, without local fields or spin–orbit coupling. The free electrons' damping isn't calculated, but taken as 0.1 eV. The transitions between bands are smeared by 0.1 eV, and their lifetimes, which would smooth peaks and dips, are left out.", "A reflectance is a flat surface's at normal incidence, and the colour is that of its mirror reflection in daylight. They and ε are means over polarisations. The film is free-standing and has that mean ε, and the sunlight is AM1.5G. The sphere is far smaller than the wavelength, and a value for a range is a mean over photon energy.", "The lowest plasmon is taken as the first energy at which ε₁ rises through zero with an ε₂ under 2, or under 5 if that zero is sharp. The strongest peak of energy loss can lie far higher. Over 8 eV ε₁ often grazes zero, so the plasmon can be many eV wide, and another zero could have counted. Its energy hasn't been tested against measurement."], "values": {"unscreened_plasma_energy_of_free_electrons_eV": 5.08, "least_unscreened_plasma_energy_over_polarisations_eV": 4.91, "polarisation_of_plasmon_and_onset": "none, as they are those of the mean ε", "lowest_plasmon_eV": 13.81, "interband_onset_eV": null, "reflectance_percent": {"450 nm": 44, "550 nm": 46, "633 nm": 47, "650 nm": 47}, "permittivity_at_633_nm": {"ε1": 1.6, "ε2": 14}, "interband_ε2": {"0.5 eV": 38, "0.75 eV": 29, "1 eV": 22, "1.25 eV": 17, "1.5 eV": 15, "2 eV": 14, "3 eV": 11, "5 eV": 7.2}, "colour_CIELAB": {"L*": 74, "a*": 0, "b*": 2, "C*": 2}, "sunlight_absorbed_by_an_opaque_piece_percent": 43, "daylight_through_a_10_nm_film_percent": 32, "width_of_hyperbolic_range_eV": 0.0, "absorption_of_a_small_sphere_in_water_um2_per_um3": {"400 to 700 nm": 19, "700 to 1350 nm": 7.7}, "mean_interband_ε2_from_800_to_2500_nm": 23}, "structure": {"cell": {"a": 4.402, "c": 11.043}, "sites": [["Y", "2g", 0, 0.5, 0.2332], ["Pt", "1a", 0, 0, 0], ["Pt", "2g", 0, 0.5, 0.637], ["Cu", "1b", 0.5, 0.5, 0], ["Sn", "1c", 0.5, 0.5, 0.5], ["Sn", "1d", 0, 0, 0.5], ["Sn", "2g", 0, 0.5, 0.8704]], "relaxed_in": "r²SCAN", "starting_structure": "a guess, made by putting other elements into a known structure and scaling its cell"}, "ground_state": {"method": "r²SCAN", "program": "dft", "energy_above_hull_meV_per_atom": 98, "magnetic_order": "none"}, "notes_on_the_results": {"notes": ["The free electrons' plasma energy is 5.08 eV (5.2 across c and 4.9 along c). The mean ε₁ first rises through zero at 1.83 eV, but with an ε₂ of 12 that is too damped to count as a plasmon. The lowest zero that is sharp, or has little loss, is the plasmon at 13.81 eV.", "The mean ε₂ of the transitions between bands is already over 1 at 0.3 eV, the lowest energy that is looked at, so no onset is given. A clear window, in which it stays under 1 just above the plasmon, is looked for only where the plasmon lies under 5 eV.", "At 633 nm, by axis, ε is 3.2 + 17i across c and −1.8 + 9.7i along c.", "The absorption of a small sphere of it in water has no strong, clear peak between 0.5 and 5 eV, but rises to 62 μm² per μm³ by 5 eV. The sphere's plasmon needs ε₁ near −3.5 and a small ε₂.", "From 4.54 eV to 5.43 eV, ε₁ is negative for one polarisation and positive for another, and that is the widest of several such stretches. But to count as hyperbolic it has to be larger in size than ε₂ in both, and no such range is 0.05 eV wide. Within that stretch it comes nearest at 5.04 eV, where ε is 0.69 + 7.6i across c and −1.7 + 6.3i along c."]}, "run_times": {"this_property": ["r²SCAN single point with independent-particle optics (10 atoms, 294 k-points, 147-point k-mesh for the optics, 164 bands, k·p interpolation between the k-points): 2.4 min on 4 vCPUs (Intel Xeon)."]}}